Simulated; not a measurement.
{"formula": "PdCuZnIn", "space_group": "F-43m", "property": "plasma frequency and Fermi velocity", "method": {"name": "r²SCAN", "program": "The DFT code and BoltzTraP2 26.3.1", "known_error": "In our tests on 28 metals, its plasma frequencies missed the measured ones by 13% in the median and were mostly too high, most of all in the magnets Fe and FeSn, at 1.7 and 2.6 times the measured."}, "notes": ["BoltzTraP2 interpolated the bands from 120 irreducible k-points. The sums over the Fermi surface are at 300 K, without spin–orbit coupling. The plasma frequency is Drude's, unscreened. All electrons are taken to have one mean free path λ, which isn't calculated. Correlations that make electrons heavier are left out."], "values": {"plasma_frequency_eV": 8.78, "rms_fermi_velocity_1e5_m_per_s": 13.0, "resistivity_times_mean_free_path_1e-16_ohm_m2": 8.29}, "structure": {"cell": {"a": 6.243}, "sites": [["Pd", "4a", 0, 0, 0], ["Cu", "4b", 0.5, 0.5, 0.5], ["Zn", "4c", 0.25, 0.25, 0.25], ["In", "4d", 0.75, 0.75, 0.75]], "relaxed_in": "r²SCAN", "starting_structure": "a calculated one from the Open Quantum Materials Database"}, "ground_state": {"method": "r²SCAN", "program": "dft", "energy_above_hull_meV_per_atom": 94, "magnetic_order": "none"}, "notes_on_the_results": {"notes": ["On their own k-mesh, these sums have 0.27 states per eV and atom at the Fermi level."]}, "run_times": {"this_property": ["r²SCAN single point with band energies, 3 runs (4 atoms, 9×9×9 k-mesh): from 7 s (bands at 56 k-points) to 33 s (bands at 320 k-points) on 4 vCPUs, summing to 49 s.", "BoltzTraP2, band interpolation and Boltzmann transport, 2 runs (4 atoms, 3 bands): 9 s (56 irreducible k-points) and 9 s (120 irreducible k-points) on 4 vCPUs (AMD EPYC).", "Together these used 4.5 vCPU-minutes."]}}